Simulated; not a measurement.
{"formula": "Au4ZnAl", "space_group": "C2/c", "property": "plasma frequency and Fermi velocity", "method": {"name": "r²SCAN", "program": "The DFT code and BoltzTraP2 26.3.1", "known_error": "In our tests on 28 metals, its plasma frequencies missed the measured ones by 13% in the median and were mostly too high, most of all in the magnets Fe and FeSn, at 1.7 and 2.6 times the measured."}, "notes": ["BoltzTraP2 interpolated the bands from 5981 irreducible k-points. The sums over the Fermi surface are at 300 K, without spin–orbit coupling. The plasma frequency is Drude's, unscreened. All electrons are taken to have one mean free path λ, which isn't calculated. Correlations that make electrons heavier are left out."], "structure": {"cell": {"a": 7.002, "b": 9.985, "c": 6.203, "beta": 108.99}, "sites": [["Au", "8f", 0.1108, 0.194, 0.0917], ["Au", "8f", 0.1965, 0.4123, 0.4212], ["Zn", "4e", 0, 0.6324, 0.25], ["Al", "4e", 0, 0.9666, 0.25]], "relaxed_in": "r²SCAN", "starting_structure": "a calculated one from the Alexandria database"}, "values": {"plasma_frequency_eV": 6.17, "rms_fermi_velocity_1e5_m_per_s": 9.85, "resistivity_times_mean_free_path_1e-16_ohm_m2": 13.4, "lowest_plasma_frequency_eV": 5.41, "highest_plasma_frequency_eV": 6.7, "resistivity_times_mean_free_path_along_best_axis_1e-16_ohm_m2": 12.1, "resistivity_times_mean_free_path_along_worst_axis_1e-16_ohm_m2": 16.1}, "ground_state": {"method": "r²SCAN", "program": "dft", "energy_above_hull_meV_per_atom": 51, "magnetic_order": "none"}, "notes_on_the_results": {"notes": ["The plasma frequency is 6.70 eV along b, 6.32 at 4° from the normal to the bc plane and 5.41 at 4° from c, with a root mean square of 6.17. On their own k-mesh, these sums have 0.26 states per eV and atom at the Fermi level.", "The resistivity times λ is 12.1 × 10⁻¹⁶ Ω m² along b, 12.6 at 6° from the normal to the bc plane and 16.1 at 6° from c, with a harmonic mean of 13.4."]}, "run_times": {"this_property": ["r²SCAN single point with band energies, 16 runs (12 atoms, 240 k-points): from 10 s (bands at 110 k-points) to 96 s (bands at 997 k-points) on 16 vCPUs, summing to 10 min.", "BoltzTraP2, band interpolation and Boltzmann transport, 4 runs (12 atoms, 5 bands): from 12 s (110 irreducible k-points) to 27 s (2,213 irreducible k-points) on 4 vCPUs (Intel Xeon), summing to 64 s.", "BoltzTraP2, band interpolation and Boltzmann transport (12 atoms, 5 bands, 5,981 irreducible k-points): 90 s on 32 vCPUs (AMD EPYC).", "Together these used 3.6 vCPU-hours."]}}